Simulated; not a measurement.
{"formula": "BaEr4Si5O17", "space_group": "P2_1/m", "property": "effective masses", "method": {"name": "r²SCAN without spin–orbit coupling or phonons, as the bare bands' conductivity masses, averaged over each edge's carriers at 300 K", "program": "Our DFT code and BoltzTraP2 26.3.1"}, "notes": ["A carrier's mass is the harmonic mean over directions.", "The distance to the next band is the least at one k-point, among the states within 0.1 eV of the edge.", "A density-of-states mass gives the effective density of states at 300 K, and can lie under the conductivity mass where a band isn't parabolic.", "Real 4f levels, which are left out, can lie within the gap, and then take the place of a band edge.", "Coordinates of k are in the reciprocal axes of the conventional cell.", "The remaining notes are on the crystal's structure and ground state.", "Er is calculated as trivalent, with its 4f electrons held in the core, so their moment and levels are left out. Its PAW file is pslibrary's, regenerated with an added f projector that was set by agreement with VASP.", "The gap in r²SCAN is usually too narrow, but the 4f levels that are left out, above all Pr's and Tb's, can really lie inside a wide gap, and make the real one narrower still."], "caution": "Some of these results are doubtful; see the notes after them.", "structure": {"cell": {"a": 5.488, "b": 19.723, "c": 6.83, "beta": 106.76}, "sites": [["Ba", "2e", 0.2401, 0.25, 0.3107], ["Er", "4f", 0.3025, 0.0384, 0.618], ["Er", "4f", 0.3551, 0.6589, 0.022], ["Si", "2e", 0.0632, 0.25, 0.779], ["Si", "4f", 0.1969, 0.0613, 0.0947], ["Si", "4f", 0.2297, 0.635, 0.4954], ["O", "2a", 0, 0, 0], ["O", "2e", 0.3577, 0.25, 0.9183], ["O", "2e", 0.8614, 0.25, 0.9114], ["O", "4f", 0.0185, 0.1834, 0.6281], ["O", "4f", 0.0397, 0.1289, 0.1114], ["O", "4f", 0.1013, 0.5626, 0.5199], ["O", "4f", 0.3649, 0.6728, 0.7074], ["O", "4f", 0.3711, 0.0735, 0.939], ["O", "4f", 0.3761, 0.0348, 0.3147], ["O", "4f", 0.4216, 0.6288, 0.3525]], "relaxed_in": "r²SCAN", "starting_structure": "a calculated one from the Materials Project"}, "values": {"electron_mass_mₑ": 0.48, "electron_masses_by_direction_mₑ": {"at 6° from [101]": 0.46, "along b": 0.48, "at 6° from [10−1]": 0.49}, "electron_density_of_states_mass_mₑ": 0.47, "effective_density_of_conduction_states_at_300_K_per_cm3": 8.1e+18, "conduction_bottom_at": "Γ", "distance_to_the_next_conduction_band_eV": 0.25, "hole_mass_mₑ": 15, "hole_masses_by_direction_mₑ": {"at 12° from [10−1]": 11, "along [101]": 18, "along b": 20}, "hole_density_of_states_mass_mₑ": 13, "effective_density_of_valence_states_at_300_K_per_cm3": 1.2e+21, "valence_top_at": "zone-boundary point k = (0, 0, 0.5)", "distance_to_the_next_valence_band_eV": 0.0}, "ground_state": {"method": "r²SCAN", "program": "our DFT code", "energy_above_hull_meV_per_atom": 0, "magnetic_order_without_4f_moments": "none"}, "notes_on_the_results": {"notes": ["Two bands meet at the valence top, to within 5 meV.", "A check of the slopes at some points suggests that the interpolation makes the holes about 8% too heavy."], "on_the_method": {"known_error": "We have no test on bands as narrow as its holes', whose masses depend strongly on the functional, and whose real carriers often hop as small polarons."}}, "run_times": {"this_property": ["Our DFT code, r²SCAN single point with band energies, 6 runs (54 atoms, 16 k-points): from 35 s (bands at 33 k-points) to 2.5 min (bands at 320 k-points) on 16 vCPUs, summing to 8.9 min.", "BoltzTraP2, band interpolation and Boltzmann transport (54 atoms, 14 bands, 459 irreducible k-points): 17 s on 4 vCPUs (AMD EPYC).", "Together these used 2.4 vCPU-hours."]}}